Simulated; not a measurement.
{"formula": "LiPbYCl6", "space_group": "P-31c", "property": "effective masses", "method": {"name": "r²SCAN+rVV10 without spin–orbit coupling or phonons, as the bare bands' conductivity masses, averaged over each edge's carriers at 300 K", "program": "The DFT code and BoltzTraP2 26.3.1", "known_error": "Without spin–orbit coupling, masses in compounds of Tl, Pb, Bi, Po or At can be far off, and in our tests on two lead chalcogenides were about four times the measured ones or more."}, "notes": ["A carrier's mass is the harmonic mean over directions.", "The distance to the next band is the least at one k-point, among the states within 0.1 eV of the edge.", "Spin–orbit coupling on its heavy atoms can change the masses markedly.", "The remaining notes are on the crystal's structure and ground state.", "The gap of a halide in r²SCAN+rVV10 is typically 25 to 35% too narrow, by our tests.", "With spin–orbit coupling a gap in r²SCAN+rVV10 is usually too narrow, so it needn't be nearer the real one than the gap without."], "structure": {"cell": {"a": 6.656, "c": 12.399}, "sites": [["Li", "2c", "1/3", "2/3", 0.25], ["Pb", "2b", 0, 0, 0], ["Y", "2d", "2/3", "1/3", 0.25], ["Cl", "12i", 0.0091, 0.3633, 0.1313]], "relaxed_in": "r²SCAN+rVV10", "starting_structure": "a calculated one from the Alexandria database"}, "values": {"electron_mass_mₑ": 1.2, "electron_masses_by_direction_mₑ": {"in the ab plane": 1.4, "along c": 0.92}, "electron_density_of_states_mass_mₑ": 2.3, "effective_density_of_conduction_states_at_300_K_per_cm3": 9e+19, "conduction_bottom_at": "M", "distance_to_the_next_conduction_band_eV": 0.1, "hole_mass_mₑ": 0.9, "hole_masses_by_direction_mₑ": {"in the ab plane": 0.94, "along c": 0.82}, "hole_density_of_states_mass_mₑ": 0.84, "effective_density_of_valence_states_at_300_K_per_cm3": 1.9e+19, "valence_top_at": "Γ", "distance_to_the_next_valence_band_eV": 0.44}, "ground_state": {"method": "r²SCAN+rVV10", "program": "dft", "energy_above_hull_meV_per_atom": 24, "magnetic_order": "none"}, "run_times": {"this_property": ["r²SCAN+rVV10 single point with band energies, 5 runs (18 atoms, 32 k-points): from 8 s (bands at 154 k-points) to 48 s (bands at 320 k-points) on 16 vCPUs, summing to 2.3 min.", "BoltzTraP2, band interpolation and Boltzmann transport (18 atoms, 7 bands, 396 irreducible k-points): 3 s on 4 vCPUs (Intel Xeon).", "Together these used 37 vCPU-minutes."]}}